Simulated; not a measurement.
{"formula": "PbTcF6", "space_group": "C2/m", "property": "altermagnetism and spin splitting", "method": {"name": "r²SCAN", "program": "dft", "known_error": "Its classing of a given order agreed with a second analysis for all 137 antiferromagnets in our tests, so it is as sure as the calculated order and structure."}, "notes": ["The values leave out spin–orbit coupling.", "The remaining notes are on the crystal's structure and ground state.", "With spin–orbit coupling a gap in r²SCAN is usually too narrow, so it needn't be nearer the real one than the gap without.", "r²SCAN can choose the wrong magnetic order, or give one to a crystal that really has none."], "caution": "The crystal's structure or ground state is in some doubt; see the notes after the results.", "structure": {"cell": {"a": 9.702, "b": 6.224, "c": 5.819, "beta": 122.89}, "sites": [["Pb", "2a", 0, 0, 0], ["Tc", "2d", 0, 0.5, 0.5], ["F", "4i", 0.278, 0, 0.4206], ["F", "8j", 0.0644, 0.28, 0.7769]], "relaxed_in": "r²SCAN", "starting_structure": "a calculated one from the Alexandria database"}, "values": {"is_altermagnet": false, "largest_spin_moment_within_a_sphere_μB": 1.74}, "ground_state": {"method": "r²SCAN", "program": "dft", "energy_above_hull_meV_per_atom": 0, "magnetic_order": "antiferromagnetic"}, "notes_on_the_results": {"notes": ["In the calculated order, spins are parallel out to 5.76 Å, and opposed in all of the Tc–Tc pairs at 5.82 Å and in all at 6.04 Å. The real crystal's pattern can be another.", "It isn't an altermagnet, since a translation takes one spin's atoms to the other's, which makes the two spins' bands the same at every k-point. None of the orders that were searched is one.", "The remaining notes are on the crystal's structure and ground state.", "Without a U, the gap in r²SCAN of a compound with moments on an open d shell can be several times too narrow."]}}